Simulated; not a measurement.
{"material": "Si₀.₁₂₅Ge₀.₈₇₅/Si₀.₃₁₂₅Ge₀.₆₈₇₅ on Ge(001)", "family": "junctions of silicon, germanium and tin", "design": {"substrate": "Ge", "face": "001", "first": "Si0.125Ge0.875", "second": "Si0.3125Ge0.6875"}, "junction": "Si₀.₁₂₅Ge₀.₈₇₅/Si₀.₃₁₂₅Ge₀.₆₈₇₅ on Ge(001)", "substrate": "Ge", "face": "001", "method": "VASP. Each layer is strained to the substrate's lattice and relaxed in r²SCAN+rVV10. Its band edges are HSE06's, plus the shift that spin–orbit coupling gives the valence edge in r²SCAN. A superlattice of the two, relaxed in r²SCAN, lines them up. An alloy's conduction edge is the centre of its lowest unfolded valley. Its valence edge comes from the centre of its cell's three top levels, split again by the standard three-band formula, with its parents' calculated splitting under this strain and the cell's own strength of spin–orbit coupling.", "check_against_measurements": {"summary": "Against 19 measured junctions on (001), the barrier for holes missed by 0.10 eV on average, which passed narrowly. Most were measured by only one laboratory each, 17 have pure silicon as one side, and only three differ in tin, by up to 10%. The four barriers for electrons all join silicon to alloys with at most 35% germanium, so those in germanium-rich or tin alloys are unchecked, as are junctions of germanium with its tin alloys, the (110) face and the gaps.", "properties": {"barrier for holes": {"bar": "met", "least_change_taken_as_resolved": "0.2 eV"}, "barrier for electrons": {"bar": "missed, with only four measured junctions against the six needed, though those were 0.05 eV off on average", "least_change_taken_as_resolved": "0.2 eV"}}}, "limits": "The atoms are at rest and the interfaces abrupt. Each layer is taken as coherent and uniform, whether or not it could be grown so. This method's gaps are mostly too small, by up to about 0.3 eV in cubic III–V compounds, 0.5 in cubic II–VI ones and 0.9 in ZnO, so it can close a narrow gap that is really open. Against the centre of the top levels in cells of 256 atoms, in r²SCAN without spin–orbit coupling, an alloy's valence edge was mostly within 0.04 eV, but up to 0.12 too low in alloys of very unlike anions, whose highest, partly localised level lay up to 0.18 above it. The small cell also mixes the valleys, so the conduction edge can lie 0.3 eV above the cell's lowest level, and is then uncertain by about 0.1.", "definition": "A barrier is the step in energy that a carrier meets in passing from the first layer into the second, as the mean of the superlattice's two interfaces. For electrons it is the second layer's conduction edge less the first's, and for holes the first layer's valence edge less the second's.", "barriers_eV": {"HSE06": {"electrons": -0.168, "holes": 0.08}, "HSE06 with spin–orbit coupling": {"electrons": -0.168, "holes": 0.11}}, "alignment_as_calculated": "of type II, with electrons in the second layer and holes in the first, whose edges lie 0.64 eV apart, though its smaller barrier is near enough to zero for the method's error to change the type", "first_layer": {"material": "Si0.125Ge0.875", "cell": "one special quasirandom structure of 32 atoms", "unstrained_a_by_Vegards_law_A": 5.623, "mean_strain_in_plane_percent": 0.48, "strain_along_growth_axis_percent": -0.44, "mean_tensile_stress_in_plane_GPa": 0.8, "mean_bond_lengths_A": {"Ge–Ge": 2.449, "Si–Ge": 2.41, "Si–Si": 2.374}, "band_gap_eV": {"HSE06": 0.88, "HSE06 with spin–orbit coupling": 0.811}, "HSE06_valleys_above_conduction_edge_eV": {"L": [0.02, 0.0, 0.01, 0.01], "Δ": [0.16, 0.15, 0.05], "X": [0.3, 0.26, 0.2], "Γ": [0.28]}, "splitting_of_top_two_valence_bands_from_its_parents_under_this_strain_eV": 0.045, "small_cells_own_highest_level_above_the_valence_edge_eV": 0.003, "structure_before_relaxing": {"cell_A": [[7.99, 0.0, 0.0], [0.0, 7.99, 0.0], [0.0, 0.0, 11.195]], "symbols": ["Si", "Si", "Ge", "Ge", "Ge", "Ge", "Ge", "Ge", "Ge", "Ge", "Ge", "Ge", "Ge", "Ge", "Ge", "Ge", "Ge", "Ge", "Ge", "Si", "Ge", "Ge", "Ge", "Si", "Ge", "Ge", "Ge", "Ge", "Ge", "Ge", "Ge", "Ge"], "positions_A": [[0.0, 0.0, 0.7], [1.998, 0.0, 2.099], [1.998, 1.998, 3.499], [0.0, 1.998, 4.898], [0.0, 0.0, 6.297], [1.998, 0.0, 7.697], [1.998, 1.998, 9.096], [0.0, 1.998, 10.496], [0.0, 3.995, 0.7], [1.998, 3.995, 2.099], [1.998, 5.993, 3.499], [0.0, 5.993, 4.898], [0.0, 3.995, 6.297], [1.998, 3.995, 7.697], [1.998, 5.993, 9.096], [0.0, 5.993, 10.496], [3.995, 0.0, 0.7], [5.993, 0.0, 2.099], [5.993, 1.998, 3.499], [3.995, 1.998, 4.898], [3.995, 0.0, 6.297], [5.993, 0.0, 7.697], [5.993, 1.998, 9.096], [3.995, 1.998, 10.496], [3.995, 3.995, 0.7], [5.993, 3.995, 2.099], [5.993, 5.993, 3.499], [3.995, 5.993, 4.898], [3.995, 3.995, 6.297], [5.993, 3.995, 7.697], [5.993, 5.993, 9.096], [3.995, 5.993, 10.496]]}, "structure_after_relaxing": {"cell_A": [[7.99, 0.0, 0.0], [0.0, 7.99, 0.0], [0.0, 0.0, 11.196]], "symbols": ["Si", "Si", "Ge", "Ge", "Ge", "Ge", "Ge", "Ge", "Ge", "Ge", "Ge", "Ge", "Ge", "Ge", "Ge", "Ge", "Ge", "Ge", "Ge", "Si", "Ge", "Ge", "Ge", "Si", "Ge", "Ge", "Ge", "Ge", "Ge", "Ge", "Ge", "Ge"], "positions_A": [[0.027, 0.006, 0.728], [1.979, 0.009, 2.077], [2.021, 1.966, 3.492], [0.004, 1.994, 4.892], [-0.0, 0.005, 6.305], [2.007, 0.009, 7.698], [2.022, 1.993, 9.127], [0.005, 1.966, 10.526], [0.0, 3.99, 0.707], [2.006, 3.987, 2.099], [1.997, 6.024, 3.462], [0.004, 5.997, 4.892], [0.004, 3.99, 6.299], [2.002, 3.986, 7.704], [1.999, 5.996, 9.097], [0.006, 6.024, 10.526], [3.968, 0.027, 0.7], [6.013, 0.009, 2.076], [5.969, 1.992, 3.516], [3.99, 1.989, 4.885], [3.995, 0.028, 6.274], [5.983, 0.009, 7.698], [5.97, 1.988, 9.133], [3.992, 1.992, 10.504], [3.994, 3.968, 0.676], [5.984, 3.986, 2.1], [5.992, 5.998, 3.486], [3.99, 6.002, 4.884], [3.99, 3.968, 6.268], [5.987, 3.986, 7.704], [5.993, 6.001, 9.103], [3.992, 5.998, 10.503]]}}, "second_layer": {"material": "Si0.3125Ge0.6875", "cell": "one special quasirandom structure of 32 atoms", "unstrained_a_by_Vegards_law_A": 5.582, "mean_strain_in_plane_percent": 1.22, "strain_along_growth_axis_percent": -1.11, "mean_tensile_stress_in_plane_GPa": 2.0, "mean_bond_lengths_A": {"Ge–Ge": 2.453, "Si–Ge": 2.413, "Si–Si": 2.375}, "band_gap_eV": {"HSE06": 0.791, "HSE06 with spin–orbit coupling": 0.753}, "HSE06_valleys_above_conduction_edge_eV": {"Δ": [0.24, 0.24, 0.0], "X": [0.36, 0.34, 0.11], "L": [0.24, 0.24, 0.24, 0.25], "Γ": [0.84]}, "splitting_of_top_two_valence_bands_from_its_parents_under_this_strain_eV": 0.125, "small_cells_own_highest_level_above_the_valence_edge_eV": 0.003, "structure_before_relaxing": {"cell_A": [[7.99, 0.0, 0.0], [0.0, 7.99, 0.0], [0.0, 0.0, 11.038]], "symbols": ["Si", "Si", "Ge", "Ge", "Si", "Ge", "Si", "Si", "Si", "Ge", "Ge", "Ge", "Ge", "Ge", "Si", "Ge", "Ge", "Ge", "Ge", "Si", "Ge", "Ge", "Ge", "Ge", "Ge", "Ge", "Ge", "Ge", "Ge", "Ge", "Si", "Si"], "positions_A": [[0.0, 0.0, 0.69], [1.998, 0.0, 2.07], [1.998, 1.998, 3.449], [0.0, 1.998, 4.829], [0.0, 0.0, 6.209], [1.998, 0.0, 7.588], [1.998, 1.998, 8.968], [0.0, 1.998, 10.348], [0.0, 3.995, 0.69], [1.998, 3.995, 2.07], [1.998, 5.993, 3.449], [0.0, 5.993, 4.829], [0.0, 3.995, 6.209], [1.998, 3.995, 7.588], [1.998, 5.993, 8.968], [0.0, 5.993, 10.348], [3.995, 0.0, 0.69], [5.993, 0.0, 2.07], [5.993, 1.998, 3.449], [3.995, 1.998, 4.829], [3.995, 0.0, 6.209], [5.993, 0.0, 7.588], [5.993, 1.998, 8.968], [3.995, 1.998, 10.348], [3.995, 3.995, 0.69], [5.993, 3.995, 2.07], [5.993, 5.993, 3.449], [3.995, 5.993, 4.829], [3.995, 3.995, 6.209], [5.993, 3.995, 7.588], [5.993, 5.993, 8.968], [3.995, 5.993, 10.348]]}, "structure_after_relaxing": {"cell_A": [[7.99, 0.0, 0.0], [0.0, 7.99, 0.0], [0.0, 0.0, 11.04]], "symbols": ["Si", "Si", "Ge", "Ge", "Si", "Ge", "Si", "Si", "Si", "Ge", "Ge", "Ge", "Ge", "Ge", "Si", "Ge", "Ge", "Ge", "Ge", "Si", "Ge", "Ge", "Ge", "Ge", "Ge", "Ge", "Ge", "Ge", "Ge", "Ge", "Si", "Si"], "positions_A": [[0.03, 0.026, 0.678], [1.975, 0.001, 2.035], [2.017, 1.966, 3.438], [0.004, 1.967, 4.86], [0.004, -0.007, 6.237], [1.97, 0.003, 7.625], [1.962, 1.994, 8.997], [0.031, 1.994, 10.377], [0.006, 3.969, 0.658], [1.97, 3.994, 2.042], [1.981, 6.024, 3.413], [0.009, 6.025, 4.854], [0.008, 4.004, 6.231], [1.997, 3.992, 7.648], [2.016, 5.997, 8.991], [0.005, 5.995, 10.357], [3.965, -0.031, 0.671], [6.017, 0.006, 2.03], [5.973, 1.992, 3.462], [3.99, 1.992, 4.825], [3.99, 0.027, 6.212], [6.018, -0.024, 7.603], [6.03, 1.989, 9.003], [3.965, 1.989, 10.327], [3.991, 4.025, 0.649], [6.021, 3.989, 2.036], [6.01, 5.997, 3.436], [3.987, 5.998, 4.815], [3.984, 3.968, 6.204], [5.99, 4.019, 7.623], [5.975, 6.001, 8.997], [3.991, 6.001, 10.307]]}}, "superlattice_before_relaxing": {"cell_A": [[7.99, 0.0, 0.0], [0.0, 7.99, 0.0], [0.0, 0.0, 33.355]], "symbols": ["Si", "Si", "Ge", "Ge", "Ge", "Ge", "Ge", "Ge", "Ge", "Ge", "Ge", "Ge", "Ge", "Ge", "Ge", "Ge", "Ge", "Ge", "Ge", "Si", "Ge", "Ge", "Ge", "Si", "Ge", "Ge", "Ge", "Ge", "Ge", "Ge", "Ge", "Ge", "Si", "Si", "Ge", "Ge", "Ge", "Ge", "Ge", "Ge", "Ge", "Ge", "Ge", "Si", "Ge", "Ge", "Ge", "Ge", "Si", "Si", "Ge", "Ge", "Si", "Ge", "Si", "Si", "Si", "Ge", "Ge", "Ge", "Ge", "Ge", "Si", "Ge", "Ge", "Ge", "Ge", "Si", "Ge", "Ge", "Ge", "Ge", "Ge", "Ge", "Ge", "Ge", "Ge", "Ge", "Si", "Si", "Si", "Si", "Ge", "Ge", "Si", "Ge", "Ge", "Ge", "Ge", "Ge", "Ge", "Si", "Ge", "Ge", "Ge", "Ge"], "positions_A": [[0.027, 0.006, 0.728], [1.979, 0.009, 2.077], [2.021, 1.966, 3.492], [0.004, 1.994, 4.892], [7.99, 0.005, 6.305], [2.007, 0.009, 7.698], [2.022, 1.993, 9.127], [0.005, 1.966, 10.526], [0.0, 3.99, 0.707], [2.006, 3.987, 2.099], [1.997, 6.024, 3.462], [0.004, 5.997, 4.892], [0.004, 3.99, 6.299], [2.002, 3.986, 7.704], [1.999, 5.996, 9.097], [0.006, 6.024, 10.526], [3.968, 0.027, 0.7], [6.013, 0.009, 2.076], [5.969, 1.992, 3.516], [3.99, 1.989, 4.885], [3.995, 0.028, 6.274], [5.983, 0.009, 7.698], [5.97, 1.988, 9.133], [3.992, 1.992, 10.504], [3.994, 3.968, 0.676], [5.984, 3.986, 2.1], [5.992, 5.998, 3.486], [3.99, 6.002, 4.884], [3.99, 3.968, 6.268], [5.987, 3.986, 7.704], [5.993, 6.001, 9.103], [3.992, 5.998, 10.503], [0.027, 0.006, 11.924], [1.979, 0.009, 13.274], [2.021, 1.966, 14.688], [0.004, 1.994, 16.088], [0.0, 3.99, 11.903], [2.006, 3.987, 13.296], [1.997, 6.024, 14.659], [0.004, 5.997, 16.089], [3.968, 0.027, 11.897], [6.013, 0.009, 13.273], [5.969, 1.992, 14.712], [3.99, 1.989, 16.081], [3.994, 3.968, 11.873], [5.984, 3.986, 13.296], [5.992, 5.998, 14.682], [3.99, 6.002, 16.081], [0.03, 0.026, 17.472], [1.975, 0.001, 18.83], [2.017, 1.966, 20.232], [0.004, 1.967, 21.655], [0.004, 7.984, 23.032], [1.97, 0.003, 24.42], [1.962, 1.994, 25.792], [0.031, 1.994, 27.172], [0.006, 3.969, 17.452], [1.97, 3.994, 18.836], [1.981, 6.024, 20.208], [0.009, 6.025, 21.648], [0.008, 4.004, 23.026], [1.997, 3.992, 24.442], [2.016, 5.997, 25.786], [0.005, 5.995, 27.151], [3.965, 7.96, 17.466], [6.017, 0.006, 18.824], [5.973, 1.992, 20.257], [3.99, 1.992, 21.619], [3.99, 0.027, 23.007], [6.018, 7.966, 24.397], [6.03, 1.989, 25.798], [3.965, 1.989, 27.122], [3.991, 4.025, 17.444], [6.021, 3.989, 18.831], [6.01, 5.997, 20.23], [3.987, 5.998, 21.609], [3.984, 3.968, 22.999], [5.99, 4.019, 24.418], [5.975, 6.001, 25.791], [3.991, 6.001, 27.101], [0.03, 0.026, 28.512], [1.975, 0.001, 29.87], [2.017, 1.966, 31.272], [0.004, 1.967, 32.695], [0.006, 3.969, 28.492], [1.97, 3.994, 29.876], [1.981, 6.024, 31.248], [0.009, 6.025, 32.688], [3.965, 7.96, 28.506], [6.017, 0.006, 29.865], [5.973, 1.992, 31.297], [3.99, 1.992, 32.659], [3.991, 4.025, 28.484], [6.021, 3.989, 29.871], [6.01, 5.997, 31.27], [3.987, 5.998, 32.649]]}, "superlattice_after_relaxing": {"cell_A": [[7.99, 0.0, 0.0], [0.0, 7.99, 0.0], [0.0, 0.0, 33.355]], "symbols": ["Si", "Si", "Ge", "Ge", "Ge", "Ge", "Ge", "Ge", "Ge", "Ge", "Ge", "Ge", "Ge", "Ge", "Ge", "Ge", "Ge", "Ge", "Ge", "Si", "Ge", "Ge", "Ge", "Si", "Ge", "Ge", "Ge", "Ge", "Ge", "Ge", "Ge", "Ge", "Si", "Si", "Ge", "Ge", "Ge", "Ge", "Ge", "Ge", "Ge", "Ge", "Ge", "Si", "Ge", "Ge", "Ge", "Ge", "Si", "Si", "Ge", "Ge", "Si", "Ge", "Si", "Si", "Si", "Ge", "Ge", "Ge", "Ge", "Ge", "Si", "Ge", "Ge", "Ge", "Ge", "Si", "Ge", "Ge", "Ge", "Ge", "Ge", "Ge", "Ge", "Ge", "Ge", "Ge", "Si", "Si", "Si", "Si", "Ge", "Ge", "Si", "Ge", "Ge", "Ge", "Ge", "Ge", "Ge", "Si", "Ge", "Ge", "Ge", "Ge"], "positions_A": [[0.028, 0.012, 0.743], [1.984, 0.011, 2.081], [2.026, 1.967, 3.494], [0.004, 1.996, 4.888], [7.99, 0.006, 6.303], [2.008, 0.009, 7.698], [2.024, 1.994, 9.129], [0.004, 1.967, 10.523], [0.007, 3.983, 0.709], [2.011, 3.985, 2.099], [2.0, 6.024, 3.461], [0.003, 5.996, 4.888], [0.004, 3.99, 6.299], [2.004, 3.986, 7.704], [2.001, 5.996, 9.098], [0.005, 6.024, 10.523], [3.967, 0.027, 0.693], [6.008, 0.013, 2.078], [5.964, 1.996, 3.514], [3.991, 1.991, 4.888], [3.996, 0.028, 6.273], [5.983, 0.009, 7.697], [5.968, 1.989, 9.133], [3.993, 1.993, 10.51], [3.987, 3.969, 0.655], [5.979, 3.984, 2.086], [5.99, 5.995, 3.479], [3.991, 6.001, 4.883], [3.991, 3.969, 6.269], [5.987, 3.986, 7.704], [5.992, 6.002, 9.103], [3.993, 5.997, 10.508], [0.026, 0.006, 11.917], [1.972, 0.008, 13.27], [2.011, 1.964, 14.683], [0.011, 1.987, 16.119], [-0.002, 3.99, 11.9], [1.998, 3.986, 13.295], [1.986, 6.026, 14.655], [0.012, 6.003, 16.122], [3.969, 0.027, 11.903], [6.021, 0.008, 13.273], [5.981, 1.983, 14.72], [3.985, 1.983, 16.06], [3.998, 3.968, 11.885], [5.993, 3.986, 13.311], [6.005, 6.005, 14.692], [3.984, 6.009, 16.061], [0.027, 0.007, 17.494], [1.98, 0.013, 18.832], [2.011, 1.966, 20.245], [0.003, 1.967, 21.666], [0.004, 7.978, 23.03], [1.969, 0.002, 24.421], [1.96, 1.994, 25.793], [0.031, 1.995, 27.171], [0.007, 3.988, 17.46], [1.974, 3.982, 18.834], [1.992, 6.023, 20.195], [0.01, 6.024, 21.632], [0.008, 4.009, 23.025], [1.996, 3.993, 24.444], [2.016, 5.996, 25.787], [0.004, 5.994, 27.148], [3.966, 8.022, 17.46], [6.011, 0.011, 18.833], [5.978, 1.996, 20.264], [3.99, 1.993, 21.621], [3.989, 0.028, 23.008], [6.019, 7.963, 24.396], [6.031, 1.989, 25.797], [3.965, 1.99, 27.124], [3.987, 3.965, 17.424], [6.015, 3.984, 18.824], [5.995, 5.994, 20.227], [3.982, 5.996, 21.616], [3.983, 3.967, 23.002], [5.991, 4.02, 24.418], [5.974, 6.0, 25.79], [3.992, 6.0, 27.1], [0.031, 0.025, 28.506], [1.972, -0.003, 29.864], [2.018, 1.964, 31.257], [0.012, 1.959, 32.682], [0.004, 3.97, 28.492], [1.967, 3.998, 29.874], [1.972, 6.026, 31.252], [0.009, 6.031, 32.714], [3.964, 7.956, 28.504], [6.02, 0.004, 29.857], [5.974, 1.984, 31.294], [3.985, 1.986, 32.646], [3.993, 4.028, 28.487], [6.024, 3.99, 29.878], [6.018, 6.006, 31.276], [3.987, 6.005, 32.639]]}, "run_times": ["r²SCAN+rVV10 relaxation of a strained layer in VASP, 2 runs (32 atoms): 2,199 to 2,855 s each on 16 vCPUs (AMD EPYC).", "r²SCAN and HSE06 levels of a strained layer in VASP, 2 runs (32 atoms): 2,738 to 2,875 s each on 16 vCPUs (AMD EPYC, Intel Xeon).", "r²SCAN levels of a strained layer, without and with spin–orbit coupling, in VASP, 2 runs (32 atoms): 816 to 1,205 s each on 16 vCPUs (AMD EPYC).", "r²SCAN relaxation of the superlattice in VASP (96 atoms): 1,022 s on 60 vCPUs (AMD EPYC)."]}